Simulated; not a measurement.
{"formula": "MnCuAu4", "space_group": "P4/mmm", "property": "Mössbauer parameters", "of": {"nucleus": "197Au"}, "method": {"name": "r²SCAN", "program": "dft", "known_error": "Those of linear gold(I) were 11 to 38% too small, and those of square-planar gold(III) up to 1.9 mm/s off, most of all where the measured one is near zero. These runs use the DFT code's usual PAW data, as the ground state did."}, "notes": ["The hyperfine field rests on the calculated magnetic order, leaves out its orbital and dipolar parts, which can be as large, and isn't given as a value. It has hardly been tested at this nucleus, and may be several times off.", "Spin–orbit coupling is left out, which can move the gradients at and beside Au. In our tests it moved some heavy elements' by next to nothing, and Bi's in Bi₂Se₃ by over half.", "The gradients are those of the magnetic state, whose order, uneven filling of the orbitals or slight distortion can give a site a gradient or an asymmetry that the structure's symmetry forbids.", "The remaining notes are on the crystal's structure and ground state.", "r²SCAN can give a metal moments that are too large, or that the real one lacks, and can choose the wrong order."], "values": {"sites": {"Au1": {"isomer_shift_mm_per_s": null, "quadrupole_splitting_mm_per_s": -0.73, "Vzz_1e21_V_per_m2": -6.92, "asymmetry": 0, "Vzz_axis": "along c (towards a neighbouring Au)", "contact_hyperfine_field_T": null}, "Au2": {"isomer_shift_mm_per_s": null, "quadrupole_splitting_mm_per_s": -0.95, "Vzz_1e21_V_per_m2": -8.99, "asymmetry": 0, "Vzz_axis": "along c (along its bonds to Au and Cu)", "contact_hyperfine_field_T": null}}}, "structure": {"cell": {"a": 3.296, "c": 8.963}, "sites": [["Mn", "1a", 0, 0, 0], ["Cu", "1d", 0.5, 0.5, 0.5], ["Au", "2g", 0, 0, 0.3458], ["Au", "2h", 0.5, 0.5, 0.1622]], "relaxed_in": "r²SCAN", "starting_structure": "a calculated one from the Open Quantum Materials Database"}, "ground_state": {"method": "r²SCAN", "program": "dft", "energy_above_hull_meV_per_atom": 29, "magnetic_order": "antiferromagnetic"}, "notes_on_the_results": {"notes": ["The parameters are for atoms at rest. Velocities are for the γ ray of 77.3 keV. The splitting has the sign of eQVzz, for the ground level's tabulated quadrupole moment Q of +547 mb (Stone, IAEA, INDC(NDS)-0833, 2021). A site's number counts its element's sites in the structure's order.", "At Au1 the isomer shift comes out as +0.94 mm/s.", "At Au1 the calculation gives a contact hyperfine field of size 36.6 T.", "At Au2 the isomer shift comes out as +1.98 mm/s.", "At Au2 the calculation gives a contact hyperfine field of size 173.7 T.", "By Löwdin's projections in the DFT code, Au1's d orbitals hold 9.78 electrons, and dxy + dx²−y² − (dxz + dyz)/2 − dz² is +0.02, with z along the axis of Vzz; Au2's d orbitals hold 9.73 electrons, and dxy + dx²−y² − (dxz + dyz)/2 − dz² is +0.01, with z along the axis of Vzz. These counts move charge from anions to cations, so they compare only between sites with like neighbours, and to about 0.03 electron. A positive imbalance makes Vzz more positive, but uneven p orbitals, which aren't counted, often outweigh it.", "The isomer shift is against a source in Pt, from the density at the nucleus by a straight line that is fitted to the measured shifts of 12 sites. It misses those by nearly a fifth of their range, so the shift isn't given as a value."]}, "run_times": {"this_property": ["r²SCAN single point with electric field gradients (12 atoms, 968 k-points, spin-polarised): 69 s on 16 vCPUs (Intel Xeon).", "r²SCAN single point with electric field gradients on a coarser k-mesh as a check (12 atoms, 484 k-points, spin-polarised): 99 s on 4 vCPUs (Intel Xeon).", "r²SCAN single point (12 atoms, 484 k-points, spin-polarised): 46 s on 16 vCPUs (AMD EPYC).", "Together these used 37 vCPU-minutes."]}}